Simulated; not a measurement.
{"formula": "RbLiHfS3", "space_group": "Cmcm", "property": "point defect", "of": {"defect": "N on S's site", "site": ["S", "8f", 0, 0.3837, 0.5433]}, "method": {"name": "DD-RSH-CAM supercell at one k-point, with the atoms held where r²SCAN left them after a search in PBEsol, and corrected for its size", "program": "VASP 6.6.1, with our DFT code for the band gap and the permittivities, and pydefect 0.10.1 for the correction", "known_error": "Four deep acceptors' levels were 0.4 to 1.2 eV deeper than measured."}, "notes": ["Only the nearest neighbours are listed, so longer bonds may be left out.", "The remaining notes are on the crystal's structure and ground state.", "The gap in r²SCAN is typically 20 to 30% too narrow, by our tests."], "caution": "Some of these results are doubtful; see the notes after them.", "structure": {"cell": {"a": 3.789, "b": 14.504, "c": 9.967}, "sites": [["Rb", "4c", 0, 0.2624, 0.25], ["Li", "4c", 0, 0.5432, 0.25], ["Hf", "4a", 0, 0, 0], ["S", "4c", 0, 0.9517, 0.25], ["S", "8f", 0, 0.3837, 0.5433]], "relaxed_in": "r²SCAN", "starting_structure": "a calculated one, made by putting other elements into a structure from the Materials Project or the Crystallography Open Database and relaxing it with the learned potential PET-OMat"}, "values": {"host_band_gap_eV": 3.13, "stable_charges": [2, 1, -1], "transition_levels": [{"charges": "+2/+1", "above_valence_band_eV": 0.91, "below_conduction_band_eV": 2.21}, {"charges": "+1/-1", "above_valence_band_eV": 1.34, "below_conduction_band_eV": 1.79}]}, "ground_state": {"method": "r²SCAN", "program": "our DFT code", "energy_above_hull_meV_per_atom": 6, "magnetic_order": "none"}, "notes_on_the_results": {"notes": ["Charges from +3 to −1 were calculated, in a supercell of 60 atoms whose images lie 10.0 Å apart. There, at one mean-value k-point, away from Γ, VASP relaxed 16 defect structures with PBEsol, and then, with r²SCAN, the best at each charge that the defect held. A relaxation stops, often at its first step in the second functional, once it is predicted to gain under 4 meV more in the first or 8 meV in the second, and that gain is counted. One that runs out of steps may have up to 50 meV left. The size correction (after Kumagai and Oba) uses a static permittivity of 7 to 42 by axis. Of two sites it is on the one that is lowest at a charge of −1, by 0.36 eV in PBEsol. Its other charges were started only there, and on another site its levels may differ.", "VASP then ran DD-RSH-CAM on four of the defect's structures and on the perfect cell, with the atoms held. Those are the states that were stable in r²SCAN or might become so, and the hybrid hasn't tested any other charge. The valence-band top is the perfect cell's highest level, moved by r²SCAN's step from its k-point to the true top, and the gap of 3.1 eV is DD-RSH-CAM's by our DFT code. These values leave out spin–orbit coupling, which narrows the ground state's gap by 0.02 eV. DD-RSH-CAM's share of exact exchange falls from 100% at short range to 19% at long range, which is the inverse of the crystal's electronic permittivity, and is half way between at 0.4 Å. Where a band edge is made of d levels whose shell isn't full, DD-RSH-CAM's gap can be far too wide: by 1 to 3 eV in the monoxides from MnO to NiO (Liu et al., 2020, J. Phys.: Condens. Matter 32, 015502). In our tests it is 0.7 eV too wide in TiO₂, whose shell is empty, and in LiCoO₂, whose cobalt has no moment, it is 6.5 eV where HSE06 gives 4.2.", "As the Fermi level rises through the gap, the defect's charge goes from +2 to +1, then −1. (+2/+1) lies 0.91 eV above the valence-band top and 2.21 eV below the conduction-band bottom. (+1/−1) lies 1.34 eV above the valence-band top and 1.79 eV below the conduction-band bottom. It takes more than one electron at once (negative U), and there the charge 0 lies 0.77 eV higher.", "Counting from the valence-band top, the study from r²SCAN's energies, in HSE06's gap of 2.5 eV, has (+2/+1) at 0.46 eV; (+1/−1) at 0.80 eV. That puts (+2/+1) 2.05 eV and (+1/−1) 1.71 eV below HSE06's conduction-band bottom.", "At a charge of −1, it has 2 Hf at 1.98 Å and 1 Li at 2.01 Å, where S had 1 Li at 2.32 Å and 2 Hf at 2.57 Å, and lies 0.6 Å off the site. At a charge of +1, it has 1 S at 1.81 Å, 2 Hf at 2.10 Å and 1 Li at 2.13 Å, where S had 1 Li at 2.32 Å and 2 Hf at 2.57 Å, and lies 1.6 Å off the site. At a charge of +2, with one unpaired electron and 60% of the atoms' spin on one N, it has 1 S at 1.71 Å, 2 Hf at 2.20 Å and 1 Li at 2.33 Å, where S had 1 Li at 2.32 Å and 2 Hf at 2.57 Å, and lies 1.7 Å off the site.", "At a charge of +2, DD-RSH-CAM leaves a force of 0.9 eV/Å, net of any in the perfect cell, on an atom, so that state might gain up to some tenths of an eV by relaxing.", "Another form of this crystal is 2 meV per atom lower, so this one may be unstable to a distortion that this supercell can't hold."]}, "run_times": {"this_property": ["Our DFT code, r²SCAN DFPT permittivity and Born charges with their ground state (12 atoms, 81 k-points, 375-point k-mesh for the density and further k-points of its own for the field's response): 89 s on 16 vCPUs (Intel Xeon).", "Our DFT code, RPA@r²SCAN dielectric matrix at one q-point with its ground state (12 atoms, 3 k-points, 1,142 empty bands, 150 eV screening cutoff): 27 s on 16 vCPUs (Intel Xeon).", "Our DFT code, DD-RSH-CAM single point (12 atoms, 48 k-points): 93 s on 16 vCPUs (Intel Xeon).", "Our DFT code, DD-RSH-CAM's screened stand-in single point with band energies (12 atoms, 48 k-points, bands at 3 k-points): 71 s on 16 vCPUs (AMD EPYC).", "Our DFT code, r²SCAN single point (12 atoms, 48 k-points): 9 s on 4 vCPUs (AMD EPYC).", "Our DFT code, HSE06 single point with band energies (12 atoms, 48 k-points, bands at 3 k-points): 77 s on 16 vCPUs (AMD EPYC).", "Our DFT code, r²SCAN single point with band energies (12 atoms, 80 k-points, bands at 4 k-points): 11 s on 4 vCPUs (AMD EPYC).", "Our DFT code, r²SCAN DFPT Γ-point phonons, permittivity and Born charges with their ground state (12 atoms, 81 k-points, 375-point k-mesh for the density and further k-points of its own for the field's response): 87 s on 16 vCPUs (AMD EPYC).", "pydefect, finite-size charge corrections, 29 runs: 2 to 3 s each on 4 vCPUs (Intel Xeon), summing to 60 s.", "Its runs, timed or not, include those on the perfect crystal, and the semilocal search for the defect's structures."]}}